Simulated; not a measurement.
{"formula": "K3Er3SnS8", "space_group": "R-3m", "property": "relaxed structure and formation energy", "method": {"name": "r²SCAN+rVV10", "program": "our DFT code"}, "notes": ["A learned potential took the relaxation's first steps, and DFT finished it. No distortion of lower symmetry was looked for, except any that an order of spins or orbitals brings, so the crystal may be unstable against one.", "The values with spin–orbit coupling rest on a further run, with no atom moved. All the others leave it out.", "The hull is built from a list of measured and predicted phases of these elements, in the same method. Most of those were relaxed by a learned potential and then loosely by DFT, which in a few left the potential's cell as it was.", "A label such as S1 counts that element's sites, in the structure's order.", "Our list of phases has no other structure of this formula, so none was compared.", "Er is calculated as trivalent, with its 4f electrons held in the core, so their moment and levels are left out. Its PAW file is pslibrary's, regenerated with an added f projector that was set by agreement with VASP.", "Holding 4f in the core leaves false steps in formation energy from one lanthanide to the next. The energy above the hull mostly cancels these steps. A frozen 4f shell overstates the lanthanides' contraction. In our r²SCAN tests against measured cells, insulators' volumes were typically 2% too large with Pr or Nd and 1 to 2% too small with Dy to Tm, against 0.5% too large with Y, La or Lu.", "Its values with spin–orbit coupling are our DFT code's without it, plus the changes that VASP finds in r²SCAN, since our DFT code can't add it with our PAW files that hold 4f electrons in the core."], "caution": "Some of these results are doubtful; see the notes after them.", "values": {"formation_energy_eV_per_atom": -1.849, "energy_above_hull_meV_per_atom": 22, "band_gap_eV": 1.02, "gap_is_direct": true, "least_direct_gap_eV": 1.02, "density_g_per_cm3": 4.22, "volume_Å3_per_atom": 26.1, "magnetic_order_without_4f_moments": "none", "formation_energy_with_spin_orbit_eV_per_atom": -1.843, "band_gap_with_spin_orbit_eV": 0.97, "least_direct_gap_with_spin_orbit_eV": 0.97, "dimensions_of_bonding": 3, "is_polar": false, "nearest_neighbours_Å": {"Sn–S": 2.61, "Er–S": 2.7, "K–S": 3.15}, "neighbours": {"K": "6 S (4 at 3.15 and 2 at 3.17 Å)", "Er": "6 S (2 at 2.70 and 4 at 2.72 Å) [ErS₆ octahedron, angles 83 to 97°]", "Sn": "6 S at 2.61 Å [SnS₆ octahedron]", "S1": "3 Er at 2.70 Å and 3 K at 3.17 Å", "S2": "1 Sn at 2.61 Å, 2 Er at 2.72 Å and 2 K at 3.15 Å"}, "shortest_distances_of_other_pairs_Å": {"K–K": 3.91, "Er–Er": 3.91, "Er–Sn": 3.91}, "lowest_mixture_of_other_formulas": [{"formula": "KErS2", "space_group": "R-3m", "share_of_atoms": 0.8, "formation_energy_eV_per_atom": -2.207, "structure_is_from": "the Materials Project"}, {"formula": "SnS2", "space_group": "P-3m1", "share_of_atoms": 0.2, "formation_energy_eV_per_atom": -0.521, "structure_is_from": "the Materials Project"}], "energy_above_that_mixture_meV_per_atom": 22}, "structure": {"cell": {"a": 7.816, "c": 22.202}, "sites": [["K", "9d", 0.5, 0, 0.5], ["Er", "9e", 0.5, 0, 0], ["Sn", "3a", 0, 0, 0], ["S", "6c", 0, 0, 0.2666], ["S", "18h", 0.1598, 0.8402, 0.0654]], "relaxed_in": "r²SCAN+rVV10", "before_relaxation": {"source": "a calculated one from the Alexandria database", "space_group": "R-3m", "cell": {"a": 7.899, "c": 22.555}, "sites": [["K", "9d", 0.5, 0, 0.5], ["Er", "9e", 0.5, 0, 0], ["Sn", "3a", 0, 0, 0], ["S", "6c", 0, 0, 0.2675], ["S", "18h", 0.16, 0.84, 0.0647]]}}, "notes_on_the_results": {"notes": ["Through its 6 S, Er shares edges with 4 Er and 2 Sn. Through its 6 S, Sn shares edges with 6 Er. That count leaves out K.", "The formation energy is relative to bcc K, hcp Er (taken without spin, though weak 5d moments would lower that metal by about 20 meV per atom in r²SCAN with 4f frozen), grey Sn and orthorhombic S₈.", "No moments survive from a start with parallel spins.", "The band gap is direct, at Γ.", "In VASP's r²SCAN, the gap with spin–orbit coupling is 1.00 eV, against 1.06 eV without it.", "At its size, the gap in r²SCAN+rVV10 is typically 20 to 40% too narrow, by our tests, and can be under half the real one."], "on_the_method": {"known_error": "On compounds with a large volume per atom in our tests, it missed measured formation enthalpies by 0.06 eV per atom and volumes by 1.7% on average. Its competing phases and elements may have used any of our builds. Put on one zero, their energies agreed within 0.13 meV per atom in nine of ten, but about one magnetic run in fifty ended in another state."}}, "run_times": {"relaxation_and_ground_state": ["The learned potential PET-OMat, first guess at the structure, which DFT may not use (15 atoms): 7 s on 4 vCPUs (Intel Xeon).", "Our DFT code, r²SCAN+rVV10 single point, 2 runs (15 atoms): 16 s (25 k-points, spin-polarised) and 26 s (100 k-points) on 4 vCPUs (Intel Xeon).", "Our DFT code, r²SCAN+rVV10 relaxation (15 atoms, 25 k-points, 5 steps): 24 s on 4 vCPUs (Intel Xeon).", "Our DFT code, r²SCAN+rVV10 single point with band energies (15 atoms, 25 k-points, bands at 38 k-points): 9 s on 16 vCPUs (Intel Xeon).", "Our DFT code, r²SCAN+rVV10 single point with band energies (15 atoms, 25 k-points, bands at 3 k-points): 14 s on 4 vCPUs (Intel Xeon)."]}}